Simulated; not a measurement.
{"molecule": "LaCl2Br", "what": "The cross section and rate for the ionisation of bromodichlorolanthanum by electrons, with its polarisability, in the gas", "formula": "BrCl2La", "about": "Each species is calculated as one molecule in vacuum, in its lowest form found. Molecules are chosen to fill series, and some have never been made.", "series": ["The ions of MCl2Br, in the gas", "The ions of LaCl2X, in the gas", "The ions of LaCl₃₋ₙBrₙ, in the gas"], "method": {"structure": "The lowest form found of the neutral, a singlet, from starts that the learned potential OrbMol-v2 proposed. It was relaxed in ωB97X-D3(BJ), in PySCF.", "cross_section": "The binary-encounter-Bethe (BEB) model of Kim and Rudd (Phys. Rev. A 50, 3954), a formula with no fitted constant, on the binding and kinetic energies of Hartree–Fock orbitals from PySCF 2.15.1. Those are in def2-TZVP. The level with the largest share (95%) of the orbital that ωB97X-D3(BJ)'s ion lacks is moved to ωB97M-V's vertical ionisation energy, as is any that lies above that, and the others keep Hartree–Fock's energies, which are often too deep. The rates depend strongly on those levels, so they're rougher than the peak. It's the total over all the ions that a collision gives, but leaves out excitation followed by autoionisation. Orbitals of like energies are listed together. Atoms beyond Ne have that basis uncontracted, and SBKJC core potentials, after Huo and Kim (Chem. Phys. Lett. 319, 576). Ionisation from those cores is left out.", "on_G₀W₀'s_levels": "The same sum, on ωB97X-D3(BJ)'s orbitals in that basis, with their binding energies from PySCF's G₀W₀ (density-fitted, by analytic continuation), and with no level moved. Each estimates a band of the photoelectron spectrum, without spin–orbit coupling, though beyond about 20 eV a real band often breaks up into satellites. Levels that DFT puts deeper than 40 eV only keep DFT's energies, and are marked so. A level's make-up is Löwdin's, in the free atoms' orbitals.", "dipole_and_polarisability": "ωB97M-V without its VV10 term, in PySCF, with all electrons in x2c-TZVPPall and diffuse functions. The polarisability is the electronic part alone, from the dipole in small static fields."}, "checks_against_measurements": ["On 1 measured peak cross section of a transition metal's compound, BEB on Hartree–Fock's levels is off by 0.30 Å² (2.0%), but that is too few to judge. BEB on G₀W₀'s levels is off by 9.7%.", "The rates, and the cross sections away from the peak, aren't checked.", "On 23 measured first photoelectron bands of transition metals' compounds (mostly closed shells), G₀W₀ is off by a mean of 0.25 eV (2.6%) and at most 0.7 eV, which passes the limit of 5% that was set beforehand. Their deeper levels aren't checked.", "On 16 measured polarisabilities (of hydrides, halides, three metallocenes and OsO4), ωB97M-V is off by a mean of 0.31 Å³ (3.6%), which passes the limit of 6% that was set beforehand, as do its trends. It had no case like this one, so this counts as unchecked."], "vertical_ionisation_energy_eV": {"ωB97M-V": 10.58, "PBE0-D3(BJ)": 10.31, "r²SCAN-D4": 10.05, "B2GP-PLYP-D3(BJ)": 10.58, "CCSD(T)": 10.64}, "Hartree–Fock_orbitals_[binding_eV,kinetic_eV,electrons]": [[11.2, 17.7, 2, "moved to the ionisation energy"], [11.4, 16.9, 2], [11.7, 21.2, 2], [12.3, 22.4, 4], [12.6, 20.9, 4], [12.9, 23.2, 2], [13.2, 23.0, 2], [26.5, 17.7, 2], [27.1, 20.8, 2], [28.2, 15.9, 2], [29.8, 24.3, 2], [30.9, 18.6, 4], [50.5, 17.0, 2]], "BEB_cross_section_Å²": {"12 eV": 0.345, "15 eV": 2.84, "20 eV": 6.77, "30 eV": 11.2, "50 eV": 14.6, "70 eV": 15.0, "100 eV": 14.3, "200 eV": 10.9, "500 eV": 6.17, "1000 eV": 3.69}, "its_peak": {"eV": 66, "Å²": 15.0}, "BEB_rate_coefficient_for_Maxwellian_electrons_m³_per_s": {"kT = 2 eV": {"value": 3.7e-16, "with_the_methods'_highest_and_lowest_ionisation_energies": [3.6e-16, 4.1e-16]}, "kT = 3 eV": {"value": 3.4e-15, "with_the_methods'_highest_and_lowest_ionisation_energies": [3.4e-15, 3.6e-15]}, "kT = 5 eV": {"value": 2.3e-14, "with_the_methods'_highest_and_lowest_ionisation_energies": [2.3e-14, 2.4e-14]}, "kT = 10 eV": {"value": 1.1e-13, "with_the_methods'_highest_and_lowest_ionisation_energies": [1.1e-13, 1.2e-13]}}, "on_G₀W₀'s_levels": {"G₀W₀_levels_[binding_eV,kinetic_eV,electrons,make-up]": [[10.8, 17.9, 4, "87% Br 4p"], [11.0, 21.6, 2, "59% Br 4p, 36% Cl 3p"], [11.6, 22.6, 4, "94% Cl 3p"], [11.9, 20.8, 4, "72% Cl 3p"], [12.1, 22.9, 2, "77% Cl 3p"], [12.4, 23.0, 2, "85% Cl 3p"], [22.8, 16.8, 2, "72% Br 4s"], [23.3, 18.8, 2, "77% Cl 3s"], [23.8, 15.2, 2, "72% Cl 3s"], [27.6, 24.5, 2, "99% La 5p"], [27.7, 20.7, 4, "81% La 5p"], [45.7, 17.3, 2, "98% La 5s", "DFT's"]], "BEB_cross_section_Å²": {"12 eV": 0.62, "15 eV": 3.75, "20 eV": 7.95, "30 eV": 12.9, "50 eV": 16.4, "70 eV": 16.8, "100 eV": 15.8, "200 eV": 11.9, "500 eV": 6.71, "1000 eV": 3.99}, "its_peak": {"eV": 64, "Å²": 16.8}, "BEB_rate_coefficient_for_Maxwellian_electrons_m³_per_s": {"kT = 2 eV": 5e-16, "kT = 3 eV": 4.3e-15, "kT = 5 eV": 2.8e-14, "kT = 10 eV": 1.3e-13}, "agreement": "Its first level, at 10.69 eV, is within 1% of ωB97M-V's vertical ionisation energy without its spin–orbit shift. Its peak is 12% above that on Hartree–Fock's levels, and its rate at kT = 3 eV is 28% above theirs."}, "in_ωB97M-V": {"dipole_moment_D": 1.54, "mean_polarisability_Å³": 14.1}, "atoms_in_ωB97X-D3(BJ)_Å": "La 0.000 0.000 0.000; Cl -0.954 1.690 -1.716; Cl 0.802 0.857 2.309; Br 0.769 -2.488 -0.841", "run_times": ["ωB97X-D3(BJ) relaxations of a neutral species, with its vibrations, and its single points in four functionals and with spin–orbit coupling, and its ions at that structure, its Hartree–Fock orbitals and its dipole in small fields, in PySCF (4 atoms): 346 s on 8 vCPUs (AMD EPYC).", "ωB97X-D3(BJ) single points of a neutral and its cation, with the neutral's Hartree–Fock orbitals and G0W0 levels, in PySCF (4 atoms): 73 s on 4 vCPUs (AMD EPYC)."]}